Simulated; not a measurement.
{"formula": "CaLaIr2Zn", "space_group": "Imm2", "property": "orbital make-up of the electronic states", "method": {"name": "r²SCAN, with Löwdin's projections of the states", "program": "our DFT code", "known_error": "In our tests on 61 crystals, our DFT code and VASP agreed within 0.05 eV on a centre and 1 point on a share nine times in ten, but another choice of orbitals often changes a share by 10 to 60% of itself, and typically moves a centre by 0.1 eV, or by 0.3 for an early metal's d and 0.7 for a metal's p."}, "notes": ["Our DFT code projects the states on free atoms' orbitals, made orthogonal by Löwdin's method, and our own script averages over energy, so counts and shares are approximate.", "A shell's centre is the mean energy of the middle 80% of its filled states, over all its element's atoms, and its marks are the means around their 10% and 90% points. Its count includes its share of the bonds, so a formally empty shell has one too.", "In our tests against measurement (in arXiv:1505.05245 and arXiv:2007.11150), r²SCAN put the d states of Zn and Cd 1.6 to 3.2 eV too high.", "Energies are from the Fermi level, and states are counted down to −12 eV, or −17 for La 5d and Zn 3d. A shell may have gaps between its marks, so its centre is a mean and needn't be a level. Weight in a distant band can pull a mark far out, and the centre too.", "Densities of states are of both spins, and are converged to about 5%, except beside narrow peaks and in dips. Those at the Fermi level are averaged over about 0.1 eV, so beside a steep edge they take in its tail.", "The rest of the states lies in shells that aren't named, such as most elements' outer s, or in no orbital, as between the atoms. Most metals' empty p shells aren't projected on, so their neighbours' counts and shares take in part of that weight.", "The empty d shell of Ca is projected on for the shares, and not for the counts.", "The d shells of Ca and La are wide enough to take in part of the neighbours' states, so their weight in the filled states and at the Fermi level can be too high.", "The f shell of La is empty in the free atom, so its count is mixed in from other states, and its weight in the filled states and at the Fermi level depends much on the projection.", "These states are calculated without spin–orbit coupling, which would split Ir 5d."], "structure": {"cell": {"a": 4.188, "b": 5.788, "c": 8.695}, "sites": [["Ca", "2a", 0, 0, 0], ["La", "2a", 0, 0, 0.409], ["Ir", "4d", 0, 0.2722, 0.7037], ["Zn", "2b", 0, 0.5, 0.2128]], "relaxed_in": "r²SCAN", "starting_structure": "a guess, made by putting other elements into another crystal's structure, and relaxing or resizing it with learned potentials"}, "values": {"filled_shells": {"La 5d": {"electrons_per_atom": 2.4, "centre_eV": -2.81, "lower_mark_eV": -5.0, "upper_mark_eV": -0.8}, "La 4f": {"electrons_per_atom": 0.2, "centre_eV": -1.93, "lower_mark_eV": -3.6, "upper_mark_eV": -0.5}, "Ir 5d": {"electrons_per_atom": 8.3, "centre_eV": -2.33, "lower_mark_eV": -3.8, "upper_mark_eV": -0.9}, "Zn 3d": {"electrons_per_atom": 10.0, "centre_eV": -7.16, "lower_mark_eV": -7.3, "upper_mark_eV": -7.0}}, "states_at_the_fermi_level_per_eV_per_atom": 0.4, "mean_states_per_eV_per_atom_in_ranges_from_the_fermi_level": {"−1.5 to 0 eV": 0.69, "−0.3 to 0 eV": 0.43, "0 to 0.3 eV": 0.52, "0 to 1.5 eV": 0.61}, "shares_at_the_fermi_level_percent": {"Ir 5d": 30, "La 5d": 22, "Ca 3d": 9, "La 4f": 3, "Zn 3d": 1, "the rest": 36}, "states_at_the_fermi_level_per_eV_per_atom_of_its_element": {"Ca 3d": 0.18, "La 5d": 0.44, "La 4f": 0.053, "Ir 5d": 0.3, "Zn 3d": 0.012}}, "ground_state": {"method": "r²SCAN", "program": "our DFT code", "energy_above_hull_meV_per_atom": 0, "magnetic_order": "none"}, "notes_on_the_results": {"notes": ["Within 1.5 eV of the Fermi level the density of states, per eV and atom and averaged over about 0.1 eV, is highest (1.16) at the upper end of that range. Within 1.5 eV of the Fermi level it is lowest (0.34) at +0.70 eV."]}, "run_times": {"this_property": ["Our DFT code, r²SCAN single point with density of states, 2 runs (5 atoms, 11×11×11 k-mesh, 19×19×19 k-mesh for the density of states): 51 to 53 s each on 16 vCPUs (AMD EPYC).", "Of these, the runs added for the analysis of the shells (methods run: r²SCAN) used 14 vCPU-minutes.", "Of these, the runs added for the analysis of the Fermi level (methods run: r²SCAN) used 14 vCPU-minutes.", "A calculation may also rest on runs that weren't added for it."]}}